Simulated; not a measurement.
{"formula": "K2HoNpO6", "space_group": "Fm-3m", "property": "relaxed structure and formation energy", "method": {"name": "r²SCAN", "program": "Our DFT code, and our DFT code for spin–orbit coupling", "known_error": "On compounds of Pa to Cm in our tests, with or without rVV10, it missed over 50 measured formation enthalpies by 0.07 to 0.08 eV per atom and 147 volumes by 2.2% on average."}, "notes": ["A learned potential took the relaxation's first steps, and DFT finished it. No distortion of lower symmetry was looked for, except any that an order of spins or orbitals brings, so the crystal may be unstable against one.", "The values with spin–orbit coupling rest on a further run, with no atom moved. All the others leave it out. With Pa to Cm we haven't tested the coupling's effect on the formation energy against measurement, and it can differ much between functionals and between programs.", "The hull is built from a list of measured and predicted phases of these elements, in the same method. Most of those were relaxed by a learned potential and then loosely by DFT, which in a few left the potential's cell as it was.", "Our list of phases has no other structure of this formula, so none was compared.", "Ho is calculated as trivalent, with its 4f electrons held in the core, so their moment and levels are left out. Its PAW file is pslibrary's, regenerated with an added f projector that was set by agreement with VASP.", "Neptunium has no stable isotope, so this crystal is radioactive.", "Where empty 5f levels set the gap, that in r²SCAN can be far narrower than a hybrid functional's, and we haven't tested it against measurement.", "With spin–orbit coupling a gap in r²SCAN is usually too narrow, so it needn't be nearer the real one than the gap without."], "values": {"formation_energy_eV_per_atom": -2.886, "energy_above_hull_meV_per_atom": 10, "band_gap_eV": 1.4, "gap_is_direct": true, "least_direct_gap_eV": 1.4, "density_g_per_cm3": 6.25, "volume_Å3_per_atom": 15.31, "magnetic_order_without_4f_moments": "none", "formation_energy_with_spin_orbit_eV_per_atom": -2.929, "band_gap_with_spin_orbit_eV": 1.08, "least_direct_gap_with_spin_orbit_eV": 1.1, "dimensions_of_bonding": 3, "is_polar": false, "nearest_neighbours_Å": {"Np–O": 2.01, "Ho–O": 2.23, "K–O": 3.0}, "neighbours": {"K": "12 O at 3.00 Å [KO₁₂ cuboctahedron]", "Ho": "6 O at 2.23 Å [HoO₆ octahedron]", "Np": "6 O at 2.01 Å [NpO₆ octahedron]", "O": "1 Np at 2.01 Å, 1 Ho at 2.23 Å and 4 K at 3.00 Å"}, "shortest_distances_of_other_pairs_Å": {"K–Ho": 3.68, "K–Np": 3.68}, "lowest_mixture_of_other_formulas": [{"formula": "K2NpO4", "space_group": "I4/mmm", "share_of_atoms": 0.583, "formation_energy_eV_per_atom": -2.722, "structure_is_from": "the Materials Project"}, {"formula": "Ho6NpO12", "space_group": "R-3", "share_of_atoms": 0.317, "formation_energy_eV_per_atom": -3.833, "structure_is_from": "Alexandria"}, {"formula": "KO2", "space_group": "P2_1/c", "share_of_atoms": 0.1, "formation_energy_eV_per_atom": -0.941, "structure_is_from": "the Materials Project"}], "energy_above_that_mixture_meV_per_atom": 10}, "structure": {"cell": {"a": 8.492}, "sites": [["K", "8c", 0.25, 0.25, 0.25], ["Ho", "4a", 0, 0, 0], ["Np", "4b", 0.5, 0.5, 0.5], ["O", "24e", 0.2628, 0, 0]], "relaxed_in": "r²SCAN", "before_relaxation": {"source": "a calculated one from the Alexandria database", "space_group": "Fm-3m", "cell": {"a": 8.578}, "sites": [["K", "8c", 0.25, 0.25, 0.25], ["Ho", "4a", 0, 0, 0], ["Np", "4b", 0.5, 0.5, 0.5], ["O", "24e", 0.263, 0, 0]]}}, "notes_on_the_results": {"notes": ["Through its 6 O, Ho shares corners with 6 Np. Through its 6 O, Np shares corners with 6 Ho. That count leaves out K.", "The formation energy is relative to bcc K, hcp Ho (with weak ferromagnetic 5d moments in r²SCAN; another order or stacking of that metal may lie slightly lower), α-Np and O₂ molecules.", "Formation energies here have false steps from one lanthanide to the next. In our tests against measurement, and relative to La₂O₃, the sesquioxides in plain r²SCAN are bound too weakly by 0.4 eV for each Pr, 0.25 for Nd and 0.1 for Sm, and too strongly for Tb to Tm. The steps are smaller in alloys. The energy above the hull mostly cancels these steps. These calculations overstate the lanthanides' contraction. In our r²SCAN tests against measured cells, insulators' volumes were typically 2% too large with Pr or Nd and 1 to 2% too small with Dy to Tm, against 0.5% too large with Y, La or Lu.", "No moments survive from a start with parallel spins.", "The band gap is direct, at a point near k = (0.57, 0.48, 0). The conduction bands are as low at Γ, to within 0.01 eV. Here k is in the reciprocal axes of the conventional cell.", "The earlier builds can't add it with PAW files that hold 4f electrons in the core. The two runs' gaps are 1.10 eV with the coupling and 1.42 eV without it, and the gap that is given adds that change to the ground state's own."]}, "run_times": {"relaxation_and_ground_state": ["The learned potential PET-OMat, first guess at the structure, which DFT may not use (10 atoms): 8 s on 4 vCPUs (Intel Xeon).", "Our DFT code, r²SCAN single point, 3 runs (10 atoms): from 6 s (6×6×6 k-mesh) to 33 s (4×4×4 k-mesh, spin-polarised) on 4 vCPUs (Intel Xeon), summing to 50 s.", "Our DFT code, r²SCAN relaxation (10 atoms, 4×4×4 k-mesh, 4 steps): 12 s on 4 vCPUs (Intel Xeon).", "Our DFT code, r²SCAN single point with band energies, 2 runs (10 atoms, 4×4×4 k-mesh): 7 s (bands at 33 k-points) and 7 s (bands at 10 k-points) on 4 vCPUs (Intel Xeon).", "Our DFT code, r²SCAN single point with band energies (10 atoms, 4×4×4 k-mesh, bands at 9 k-points): 10 s on 4 vCPUs (Intel Xeon).", "Our DFT code, r²SCAN+SOC single point with band energies (10 atoms, 4×4×4 k-mesh, bands at 9 k-points, with a search for the band edges over many further k-points): 38 s on 4 vCPUs (Intel Xeon).", "Together these used 8.8 vCPU-minutes."]}}